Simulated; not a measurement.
{"formula": "AgF2", "space_group": "Cmce", "property": "effective masses", "method": {"name": "r²SCAN without spin–orbit coupling or phonons, as the bare bands' conductivity masses, averaged over each edge's carriers at 300 K", "program": "The DFT code and BoltzTraP2 26.3.1"}, "notes": ["A carrier's mass is the harmonic mean over directions.", "The distance to the next band is the least at one k-point, among the states within 0.1 eV of the edge.", "The moments are held in their order, which a real crystal may have lost at 300 K. Another order, even of nearly the same energy, can halve or double a heavy mass.", "Coordinates of k are in the reciprocal axes of the conventional cell.", "The remaining notes are on the crystal's structure and ground state.", "r²SCAN can choose the wrong magnetic order, or give one to a crystal that really has none."], "caution": "Some of these results are doubtful; see the notes after them.", "values": {"electron_mass_mₑ": 1.9, "electron_masses_by_direction_mₑ": {"along a": 0.7, "along c": 7.9, "along b": 23}, "electron_density_of_states_mass_mₑ": 9.1, "effective_density_of_conduction_states_at_300_K_per_cm3": 6.9e+20, "conduction_bottom_at": "near k = (0.51, 0.16, 0.07)", "distance_to_the_next_conduction_band_of_its_spin_eV": 4.25, "hole_mass_mₑ": 3.4, "hole_masses_by_direction_mₑ": {"along c": 2.0, "along a": 4.5, "along b": 6.1}, "hole_density_of_states_mass_mₑ": 6.1, "effective_density_of_valence_states_at_300_K_per_cm3": 3.8e+20, "valence_top_at": "zone-boundary point k = (0.5, 0.5, 0.5)", "distance_to_the_next_valence_band_of_its_spin_eV": 0.57}, "structure": {"cell": {"a": 5.653, "b": 5.722, "c": 5.173}, "sites": [["Ag", "4a", 0, 0, 0], ["F", "8e", 0.25, 0.1473, 0.25]], "relaxed_in": "r²SCAN", "starting_structure": "a calculated one from the Materials Project"}, "ground_state": {"method": "r²SCAN", "program": "dft", "energy_above_hull_meV_per_atom": 0, "magnetic_order": "antiferromagnetic"}, "notes_on_the_results": {"notes": ["The conduction band comes within 0.02 eV of its bottom at a point near k = (0.51, 0.16, 0.06) too.", "HSE06 puts the conduction bottom near k = (0.5, 0.1, 0.17), so the electrons' masses may differ from these.", "The gap of these bands, 0.80 eV, is well under HSE06's, 2.65, so their edges may be other states than the real ones, or have other shapes.", "The remaining notes are on the crystal's structure and ground state.", "The crystal's relaxation began in space group P2_1/c with 6 atoms in the primitive cell, and ended within 0.03 Å of the higher symmetry of space group Cmce.", "Without a U, the gap in r²SCAN of a compound with moments on an open d shell can be several times too narrow."], "on_the_method": {"known_error": "We have no test on magnets or on bands as narrow as its holes', whose masses depend strongly on the functional, and whose real carriers often hop as small polarons."}}, "run_times": {"this_property": ["r²SCAN single point with band energies, 6 runs (6 atoms, 450 k-points, spin-polarised): from 11 s (bands at 1 k-point) to 25 s (bands at 265 k-points) on 16 vCPUs, summing to 1.8 min.", "BoltzTraP2, band interpolation and Boltzmann transport (6 atoms, 6 bands, 797 irreducible k-points): 22 s on 4 vCPUs (AMD EPYC).", "Together these used 31 vCPU-minutes."]}}